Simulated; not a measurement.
{"formula": "KFe(SO4)2", "space_group": "C2/m", "property": "dielectric response", "method": {"name": "r²SCAN+U (U = 2.5 eV on Fe) finite displacements for the vibrations and the Born charges, by forces and Berry phases, and HSE06 perturbation theory for the electronic permittivity, at 0 K, in its magnetic order and averaged over that order's domains", "program": "dft", "known_error": "In our tests of this method on magnetic insulators in which HSE06 gave a value, most of them with a U, the electronic permittivity was typically 5% from the measured one (12 crystals, whose mean errors reached 10%), and the static one typically 7% (15, many measured at room temperature, whose mean errors reached 21%)."}, "notes": ["Perturbation theory here doesn't take r²SCAN with spin, so the electronic permittivity is HSE06's, on the same structure.", "The indices and the reflectance, at normal incidence, hold well below the gap and above the vibrations, and the polarisability is by Clausius and Mossotti's relation. A single permittivity is a mean over directions, and the single index and the reflectance follow from the mean electronic permittivity. The principal indices are listed lowest first, and the birefringence is their spread.", "Tensors have x along a and y in the plane of a and b, and a Born tensor is that of the atom at its site's listed position, with a row for each direction of the field. An element's sites are numbered in the structure's order.", "The listed frequencies are harmonic, at Γ and transverse, with each degenerate set given once. Stability away from Γ wasn't calculated.", "The remaining notes are on the crystal's structure and ground state.", "In our tests on oxides, the gap in r²SCAN with a U missed measured ones by 0.5 eV on average, and was about as often too wide as too narrow.", "r²SCAN+U can choose the wrong magnetic order, or give one to a crystal that really has none."], "values": {"static_permittivity": 7.96, "electronic_permittivity": 2.72, "ionic_permittivity": 5.24, "refractive_index": 1.65, "principal_refractive_indices": [1.581, 1.671, 1.689], "birefringence": 0.108, "reflectance_below_the_gap": 0.06, "electronic_polarisability_Å3_per_formula_unit": 14.4, "static_permittivity_tensor": [[8.29, 0, 0.05], [0, 10.4, 0], [0.05, 0, 5.14]], "electronic_permittivity_tensor": [[2.79, 0, 0], [0, 2.85, 0], [0, 0, 2.5]], "born_charges_e": [{"site": "K", "mean": 1.28, "tensor": [[1.1, 0, 0.04], [0, 1.15, 0], [-0.1, 0, 1.58]]}, {"site": "Fe", "mean": 3.9, "tensor": [[4.46, 0, -0.83], [0, 4.48, 0], [0.53, 0, 2.75]]}, {"site": "S", "mean": 4.14, "tensor": [[4.33, 0, 0.97], [0, 4.7, 0], [-0.49, 0, 3.37]]}, {"site": "O1", "mean": -1.74, "tensor": [[-2.89, 0, -1.31], [0, -0.99, 0], [-0.74, 0, -1.33]]}, {"site": "O2", "mean": -1.39, "tensor": [[-1.23, 0, 0.23], [0, -1.09, 0], [0.51, 0, -1.85]]}, {"site": "O3", "mean": -1.8, "tensor": [[-1.5, -0.94, 0.26], [-0.95, -2.71, 0.65], [0.26, 0.44, -1.18]]}], "infrared_active_frequencies_cm-1": [81, 81, 110, 138, 173, 197, 245, 251, 363, 432, 462, 573, 606, 664, 1006, 1009, 1056, 1214], "permittivity_that_each_adds": [0.58, 0.28, 0.02, 0.51, 0.16, 0.53, 1.07, 1.03, 0.18, 0.03, 0.05, 0.06, 0.01, 0.04, 0.08, 0.31, 0.2, 0.09], "other_optical_frequencies_cm-1": [65, 139, 162, 164, 228, 305, 436, 473, 585, 597, 658, 1001, 1016, 1058, 1280], "highest_polar_longitudinal_frequency_cm-1": 1286}, "measured": ["Measured: highest zone-centre phonon 1249 cm⁻¹ (powder, FTIR absorption in a KBr pellet).", "Measured: refractive index 1.684 (yavapaiite, at 589 nm, middle principal value).", "Measured: refractive index 1.698 (yavapaiite, at 589 nm, greatest principal value)."], "structure": {"cell": {"a": 8.153, "b": 5.19, "c": 7.867, "beta": 95.31}, "sites": [["K", "2a", 0, 0, 0], ["Fe", "2c", 0, 0, 0.5], ["S", "4i", 0.372, 0, 0.7025], ["O", "4i", 0.2398, 0, 0.5605], ["O", "4i", 0.3128, 0, 0.8702], ["O", "8j", 0.0232, 0.2676, 0.317]], "relaxed_in": "r²SCAN+U (U = 2.5 eV on Fe)", "starting_structure": "a measured one from the Crystallography Open Database"}, "ground_state": {"method": "r²SCAN+U", "program": "dft", "energy_above_hull_meV_per_atom": 0, "magnetic_order": "antiferromagnetic"}, "notes_on_the_results": {"notes": ["Of the 5.24 that the ions add to the mean permittivity, 1.07 comes from the vibration at 245 cm⁻¹ (kinetic energy 72% Fe and 22% O), 1.03 from that at 251 cm⁻¹ (53% O and 46% Fe) and 0.58 from that at 81 cm⁻¹ (66% K and 30% O). The polar vibrations' mean frequency, weighted by what each adds and taken over inverse squares, is 156 cm⁻¹.", "The lowest optical vibration's kinetic energy is 100% O, and the highest one's 56% O and 44% S.", "The structure's symmetry forbids piezoelectricity.", "For comparison, the crystal was relaxed again and calculated wholly in PBEsol, with a U of 3.5 eV on Fe. Its volume there is 1.0% larger. Its gap on the k-mesh is then 1.98 eV. That gives a mean electronic permittivity of 3.19 and a static one of 9.62, with the lowest vibration at 51 cm⁻¹. That relaxation, and any run in PBEsol with phonons or Berry phases, count in this record's times, but not in its values."]}, "run_times": {"this_property": ["r²SCAN+U finite-difference Γ-point phonons with their ground state (24 atoms, 54 k-points, spin-polarised): 15 min on 16 vCPUs (AMD EPYC).", "r²SCAN+U single point with Berry-phase polarisation, 37 runs (24 atoms, 96 k-points, spin-polarised): 17 to 45 s each on 16 vCPUs, summing to 20 min.", "HSE06 single point (24 atoms, 16 k-points, spin-polarised): 39 s on 16 vCPUs (AMD EPYC).", "HSE06 DFPT permittivity and Born charges with their ground state (24 atoms, 16 k-points, further k-points of its own for the field's response, spin-polarised): 5.7 min on 32 vCPUs (AMD EPYC).", "PBEsol+U single point, 2 runs (24 atoms, spin-polarised): 8 s (32 k-points) and 16 s (120 k-points) on 16 vCPUs (AMD EPYC).", "PBEsol+U relaxation (24 atoms, 32 k-points, spin-polarised, 7 steps): 15 s on 16 vCPUs (AMD EPYC).", "PBEsol+U single point with band energies, 2 runs (24 atoms, 120 k-points, spin-polarised): 36 s (bands at 132 k-points) and 36 s (bands at 77 k-points) on 16 vCPUs (AMD EPYC).", "PBEsol+U DFPT Γ-point phonons, permittivity and Born charges with their ground state (24 atoms, 48 k-points, further k-points of its own for the field's response, spin-polarised): 3.8 min on 16 vCPUs (AMD EPYC).", "Together these used 14 vCPU-hours."]}}